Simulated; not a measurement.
{"material": "amorphous Zr₄₈Al₃₁Hf₂₁ oxynitride with 29% N", "nominal_atomic_percent": {"Al": 11.87, "Hf": 8.04, "N": 17.89, "O": 43.81, "Zr": 18.38}, "how_its_cells_were_made": "The learned potential PET-MAD-S 1.6 cooled 6 melts of about 100 atoms (starting temperature 3500 to 4300 K) at 78 to 94 K/ps, with its pressure corrected to DFT's, to 45% of their starting temperature, and then to 300 K in a few ps. VASP, in r²SCAN+rVV10 without spin, then relaxed each glass's atoms and volume at 0 K. Springs kept the hot anions from pairing. So fast a quench leaves more disorder than a real glass has, and the composition may really crystallise or unmix.", "cells": 6, "density": {"method": "The volume that VASP's r²SCAN+rVV10 gave after the learned potential's quench.", "known_error": "It was 4% from the measured density (root mean square) in 45 oxide glasses and dense films.", "g_per_cm3": 5.99}, "thermal_conductivity": {"method": "Calculated by the harmonic theory of Allen and Feldman, in r²SCAN+rVV10 without spin, by our plane-wave PAW DFT code. That relaxed each cell's atoms again at its volume, to 0.003 eV/Å, and found its force constants by perturbation theory, at 500 eV and Γ. They were interpolated to 4×4×4 wavevectors, with the long-ranged forces of the Born charges. A mode's diffusivity sums its couplings to the others by the heat flux, and we gave that sum's delta function a Gaussian's standard deviation of 1.2 to 1.3 meV, which is four spacings of the lower half of the modes. The modes have Bose–Einstein statistics, and the structure is frozen at every temperature. Anharmonicity, the long free paths of sound waves, any electrons' heat and a film's interfaces are left out.", "known_error": "It usually reads low, and it failed its check on films. For about 55 bulk oxide glasses at room temperature, it gave a median 0.8 of the measured value, and 0.65 to 1.1 for eight in ten. About a quarter of those were measured as diffusivities, which we multiplied by our own heat capacities. For 19 oxide and nitride films the median was 0.8 too, but that range was 0.5 to 1.6, and it predicted the changes between one laboratory's films no better than assuming none. In–Zn and In–Ga–Zn oxides read 0.45 to 0.75, and no oxide of Hf or Zr could be checked. Other temperatures are nearly unchecked, and the cold values can be much lower still, as Si₃N₄'s was at 100 K.", "numerical_tests": "In tests on three to fourteen oxide cells each, other k-points, a higher cutoff or HSE06 moved the value at 300 K by under 2%. Twice the atoms moved Al₂O₃'s by 2%, and SiO₂'s by −1 ± 8%. VASP's force constants, with our own sum, agreed within 3% in two cells.", "cautions": ["Some of these results are doubtful; see the notes after them."], "at_300_k_w_per_m_k": 0.95, "its_standard_error_over_the_cells": 0.02, "by_cell_at_300_k_w_per_m_k": {"1": 0.887, "2": 0.968, "3": 0.951, "4": 0.997, "5": 0.959, "6": 0.939}, "thermal_diffusivity_at_300_k_mm2_per_s": 0.384, "by_temperature_w_per_m_k": {"100 K": 0.426, "150 K": 0.618, "200 K": 0.765, "250 K": 0.872, "300 K": 0.95, "400 K": 1.05, "500 K": 1.1, "600 K": 1.14}, "notes_on_the_results": {"cautions": ["In cell 4, some interpolated modes away from Γ are imaginary, and are left out."]}}, "minimum_thermal_conductivity": {"method": "Cahill and Pohl's formula, for comparison, with the speeds of sound from Voigt's averages of VASP's r²SCAN+rVV10 elastic constants. For those a learned potential proposed how the ions follow a strain.", "known_error": "For about 75 oxides and nitrides, the value at 300 K was a median 1.0 times the measured one, and 0.7 to 1.6 for eight in ten. Such cells' Young's moduli average about a fifth under the measured ones, so the speeds are probably a tenth low.", "longitudinal_and_transverse_speeds_km_per_s": [6.05, 3.13], "at_300_k_w_per_m_k": 1.1, "at_high_temperature_w_per_m_k": 1.3}, "thermodynamics": {"method": "Our harmonic sums over the same r²SCAN+rVV10 modes of our DFT code, at constant volume.", "known_error": "They weren't checked against measurements. They leave out anharmonicity, expansion, the glass transition and the configurational entropy.", "heat_capacity_j_per_g_k": {"100 K": 0.152, "150 K": 0.242, "200 K": 0.315, "250 K": 0.371, "300 K": 0.413, "400 K": 0.468, "500 K": 0.5, "600 K": 0.519}, "vibrational_entropy_at_300_k_j_per_k_and_mole_of_atoms": 17.6, "zero_point_energy_mev_per_atom": 74.5}, "vibrations": {"method": "Our sums over the same harmonic r²SCAN+rVV10 modes and Allen–Feldman diffusivities of our DFT code, with the cells pooled. A participation ratio is 1 where all atoms share a mode's energy equally.", "known_error": "They weren't checked against measurements. In four cells of various glasses, VASP's wavenumbers agreed within about 5 cm⁻¹ (root mean square). So small a cell describes the lowest band poorly, and overstates a localised mode's participation ratio.", "columns": ["per cent of the modes", "their mean diffusivity in mm²/s", "per cent of the conductivity at 300 K", "their mean participation ratio at Γ", "per cent of the infrared intensity at Γ, by the Born charges of every cell"], "by_wavenumber_per_cm": {"0 to 50": [1.0, 1.21, 4.4, 0.13, 0.1], "50 to 100": [5.3, 0.572, 10.8, 0.19, 0.7], "100 to 150": [8.0, 0.462, 12.8, 0.25, 1.6], "150 to 200": [8.2, 0.423, 11.8, 0.33, 3.7], "200 to 250": [8.0, 0.392, 10.3, 0.38, 5.6], "250 to 300": [7.8, 0.363, 8.9, 0.41, 8.5], "300 to 350": [7.4, 0.338, 7.4, 0.4, 10.3], "350 to 400": [7.2, 0.335, 6.6, 0.4, 10.7], "400 to 450": [7.1, 0.331, 6.1, 0.37, 11.3], "450 to 500": [6.9, 0.328, 5.4, 0.36, 10.5], "500 to 550": [6.7, 0.316, 4.6, 0.34, 10.3], "550 to 600": [5.6, 0.297, 3.3, 0.31, 7.9], "600 to 650": [4.3, 0.297, 2.3, 0.3, 5.8], "650 to 700": [4.2, 0.283, 1.9, 0.27, 3.3], "700 to 750": [4.1, 0.265, 1.6, 0.25, 3.2], "750 to 800": [3.9, 0.23, 1.1, 0.19, 2.5], "800 to 850": [2.5, 0.2, 0.6, 0.12, 2.5], "850 to 900": [1.3, 0.127, 0.2, 0.06, 1.0], "900 to 950": [0.4, 0.065, 0.0, 0.03, 0.6]}}, "dielectric_response": {"method": "Perturbation theory in r²SCAN+rVV10 by our DFT code, on a shifted 2×2×2 mesh, with the ions' part from the harmonic modes at Γ. One soft mode can dominate that part in a cell, so these are medians over every cell.", "known_error": "These weren't themselves checked against measurements. In 356 oxide cells both constants were a median 2% above those of a method in VASP, whose static constant erred by about 25% against measured oxides. That one was 1.6 to 1.8 times too high for five of nine films with much La or Zr, and only 0.4 to 0.6 of the four highest measured constants, those of Nb₂O₅, SrTa₂O₆, LaLuO₃ and a bismuth borate.", "electronic_dielectric_constant": 5.1, "static_dielectric_constant": 22.7, "mean_born_charges_e": {"Al": 2.99, "Hf": 4.8, "N": -3.09, "O": -2.5, "Zr": 4.93}}, "run_times": ["r²SCAN+rVV10 relaxation, perturbation theory with a field and Allen–Feldman sums in our DFT code, 6 runs (99 to 102 atoms): 546 to 623 s each on 16 vCPUs (AMD EPYC)."]}